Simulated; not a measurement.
{"subject": "Diffusion of one Fe adatom on Si(111), with one Cl on each top Si atom", "series": ["Adatoms on Si(111), with one Cl on each top Si atom, in which the adatom changes"], "substrate": "The cell has Cl₉H₉Si₅₄ and one adatom, in 11.53 × 11.53 Å at 120°, and is 26.1 Å high. The slab was cut from the bulk crystal, with 3 bilayers and an H-capped back. The lowest bilayer and its H are held. Its lattice constants are r²SCAN+rVV10's. The clean slab was relaxed in each semilocal method, also from one random shake, which found nothing lower by over 0.02 eV.", "method": {"r²SCAN+rVV10": "Plane-wave PAW in the DFT code, with a cutoff of 510 eV (the middle of a smooth one), 2 × 2 k-points centred on Γ, Gaussian smearing of 0.01 eV extrapolated to zero, and a dipole correction. Spin is collinear, with a free moment. Each site and saddle is converged to 0.03 eV/Å on DFT's own forces, and each saddle's DFT curvature along its path is negative or nearly zero, unless a doubt says otherwise. Forces had an SCF tolerance of 1e-6 eV an atom, which is looser than the default. Each energy had the default, and the program's search for lower electronic states.", "rev-vdW-DF2": "Converged in the same way in the same cell, with a cutoff of 510 eV. Its points began at r²SCAN+rVV10's, and it had no search of its own for other sites or paths.", "PBEsol": "Converged in the same way in the same cell, with a cutoff of 510 eV. r²SCAN+rVV10's points didn't give its barriers, so it had a search of its own, from those paths.", "HSE06+D3(BJ)": "Single points on r²SCAN+rVV10's structures, at 510 eV, with the search for lower electronic states. D3 has its published weights, under which its coefficients can jump along a path, so the barriers are HSE06's without it. Only each route's highest saddle was repeated.", "search": "The learned potential PET-OMat-S v1.0.0, corrected to this case's 43 r²SCAN+rVV10 points, proposed the structures. From 8 unlike places it found 2 sites and traced 3 paths between sites. Exchange with the surface's atoms isn't covered. Every energy here is DFT's, but which sites a saddle joins, and the stability of each point in other directions, rest on that corrected potential. Two uncorrected potentials also relaxed starts on and between the surface's caps. DFT tried 2 proposals of theirs, which gave no site under the lowest until then. Further rounds let routes stop at minima beneath the surface that lie above the lowest site, but DFT converged no lower route, so the sites and routes are the earlier rounds'.", "left_out": "The energies have no zero-point or thermal part, and no spin–orbit coupling. The cell is neutral, and the surface has no defects but those named."}, "known_errors": ["Against 87 measured barriers on flat faces, mostly of metals, r²SCAN+rVV10's median error is 26% (0.08 eV), more often too high than too low, which misses our mark of 20%. Between cases that share an adatom or a substrate and differ by over 0.1 eV, it has the right order in 169 of 186 pairs, with a mean error of 47% of the mean difference. The measurements have errors too, and those of different laboratories sometimes differ severalfold. Only 9 of them aren't on metals (Ge(001), Si(001), TiO2(110), graphene), and there the median error is 31% (0.09 eV), or 26% in PBEsol.", "Against 26 measured adsorption energies of metal atoms, nearly all on metals, r²SCAN+rVV10's median error is 26% (0.53 eV; always guessing the measured median gives 15%), and it binds too strongly in 21. That misses our mark of 10%.", "A harder search from other starts, begun on another potential, was made for 19 random cases of this sort (4 slower ones, on the less symmetric faces above all, had not ended, and may do worse). It changed 1 of 18 barriers by over 0.03 eV (+0.12 eV), and 3 more had a value in only one of the searches. Rearranged structures are only met by chance, and it met one over 0.1 eV below the usual search's lowest in 4 of those cases. In one its lowest site was 0.1 eV (3%) lower.", "Thicker or wider slabs of this sort weren't tried with an adatom."], "meanings": "An adsorption energy is from the clean slab and the free atom, and is negative where the atom binds. A barrier for hopping is the highest saddle on the lowest route that was found from the adatom's lowest site to a copy of it, less that site's energy. A structure counts as rearranged, and not as a site, if an atom of the slab has left its place, or if the adatom lies over 2 Å below where it would touch the slab from above (by covalent radii). The capping Cl isn't counted in that height, so a site may lie between the caps or under them. At a site no such Cl has come off the slab.", "doubts": ["Some of these results are doubtful; see the notes after them."], "energies_eV": {"barrier for hopping, in the easiest direction": {"r²SCAN+rVV10": 0.799, "rev-vdW-DF2": 0.741, "HSE06": 0.632}, "adsorption energy": {"r²SCAN+rVV10": -2.877, "rev-vdW-DF2": -2.972, "PBEsol": -3.878, "HSE06+D3(BJ)": -1.766}, "adsorption energy in the rearranged structure": {"r²SCAN+rVV10": -3.247}}, "not_found": ["PBEsol has no barrier for hopping in the easiest direction, as it didn't converge on a saddle at the top of the path."], "agreement_between_methods": ["The barrier for hopping spans 0.167 eV among these 3 methods, or 23% of their mean size.", "The adsorption energy spans 2.112 eV among these 4 methods, or 74% of their mean size.", "They agree on the sign of each energy that more than one of them gives."], "routes_in_r²SCAN+rVV10": {"barrier for hopping, in the easiest direction": "Routes of this height span the whole plane. On the corrected potential one of them has 3 moves, of 1.9, 0.9 and 1.9 Å, and advances by (-3.8, 0.0) Å."}, "sites_and_saddles_in_r²SCAN+rVV10": {"lowest site": {"nearest_neighbours_A": "3 Si at 2.32, 2 Si at 2.60, 1 Si at 2.61, 3 Cl at 2.66", "height_over_the_clean_slab's_outermost_atom_A": -1.51, "most_displaced_atom_of_the_slab": "Cl, by 0.06 Å", "adatom's_Bader_charge_e": 0.34, "adatom's_Hirshfeld_moment_muB": 2.05, "cell's_moment_muB": 2.0, "highest_filled_and_lowest_empty_level_at_the_sampled_k_points_from_the_vacuum_eV": {"r²SCAN+rVV10": [-5.2, -4.64], "HSE06+D3(BJ)": [-5.41, -4.54]}, "atoms_around_the_adatom_A": "Fe 0.00 0.00 0.00; Si 1.94 1.12 -0.58; Si -1.95 1.12 -0.58; Si 0.00 -2.25 -0.58; Si 1.93 -1.12 -1.34; Si 0.00 2.23 -1.34; Si -1.94 -1.12 -1.34; Cl 1.88 1.08 1.53; Cl -1.88 1.09 1.54; Cl 0.00 -2.17 1.54"}, "saddle of the hop": {"energy_over_the_lowest_site_eV": 0.799, "nearest_neighbours_A": "1 Si at 2.24, 1 Si at 2.31, 1 Si at 2.32, 1 Cl at 2.34, 1 Cl at 2.36", "height_over_the_clean_slab's_outermost_atom_A": -0.98, "most_displaced_atom_of_the_slab": "Cl, by 0.33 Å", "adatom's_Hirshfeld_moment_muB": 2.21, "cell's_moment_muB": 2.0, "highest_filled_and_lowest_empty_level_at_the_sampled_k_points_from_the_vacuum_eV": {"r²SCAN+rVV10": [-4.9, -4.65], "HSE06+D3(BJ)": [-4.87, -4.55]}, "adatom's_rough_share_of_the_motion_along_the_path": 0.8, "atoms_around_the_adatom_A": "Fe 0.00 0.00 0.00; Si -1.95 0.20 -1.09; Si 0.07 1.36 -1.86; Si 2.01 0.22 -1.13; Cl 2.04 0.35 1.10; Cl -2.06 -0.04 1.15; Cl 0.05 -3.05 0.97; Si 0.02 -3.09 -1.11; Si -1.93 -2.01 -1.87; Si 1.97 -2.01 -1.87; Cl 0.00 3.49 0.96; Si 0.03 3.56 -1.11"}, "other site 1": {"energy_over_the_lowest_site_eV": 0.493, "nearest_neighbours_A": "1 Si at 2.29, 1 Si at 2.30, 1 Cl at 2.30, 1 Cl at 2.35, 1 Si at 2.47, 1 Cl at 2.57", "height_over_the_clean_slab's_outermost_atom_A": -0.76, "most_displaced_atom_of_the_slab": "Cl, by 0.28 Å", "adatom's_Hirshfeld_moment_muB": 2.36, "cell's_moment_muB": 2.0, "highest_filled_and_lowest_empty_level_at_the_sampled_k_points_from_the_vacuum_eV": {"r²SCAN+rVV10": [-4.65, -4.5]}, "atoms_around_the_adatom_A": "Fe 0.00 0.00 0.00; Si -0.49 -0.44 -2.19; Si -0.42 1.86 -1.28; Cl 1.56 -1.45 0.88; Cl -0.37 2.14 0.92; Si 1.48 -1.41 -1.38; Cl -2.15 -1.23 0.68; Si -2.41 -1.45 -1.43; Si 1.47 3.01 -2.06; Cl 3.38 1.90 0.76; Si 3.40 -0.30 -2.08; Si 3.40 1.92 -1.31"}, "rearranged structure": {"energy_over_the_lowest_site_eV": -0.37, "place": "beneath the surface", "nearest_neighbours_A": "3 Si at 2.37, 1 Si at 2.43, 3 Si at 2.70, 3 Si at 2.75", "height_over_the_clean_slab's_outermost_atom_A": -4.46, "most_displaced_atom_of_the_slab": "Cl, by 0.04 Å", "adatom's_Bader_charge_e": 0.21, "adatom's_Hirshfeld_moment_muB": 1.88, "cell's_moment_muB": 2.0, "highest_filled_and_lowest_empty_level_at_the_sampled_k_points_from_the_vacuum_eV": {"r²SCAN+rVV10": [-5.61, -4.96]}, "atoms_around_the_adatom_A": "Fe 0.00 0.00 0.00; Si -1.95 1.12 -0.74; Si 0.00 -2.25 -0.74; Si 1.95 1.12 -0.74; Si 0.00 0.00 2.43; Si -1.93 -1.12 -1.52; Si 0.00 2.23 -1.52; Si 1.93 -1.12 -1.52; Si -1.92 1.11 1.64; Si 0.00 -2.21 1.64; Si 1.92 1.11 1.64"}}, "in_the_other_searches": {"PBEsol": {"lowest site": {"nearest_neighbours_A": "3 Si at 2.32, 3 Si at 2.58, 3 Cl at 2.61", "size_of_the_adatom's_moment_muB": 1.88}}}, "clean_surface": {"band_edges_on_a_Γ_centred_3x3_mesh_from_the_vacuum_eV": {"r²SCAN+rVV10": [-5.93, -4.74], "HSE06+D3(BJ)": [-6.26, -4.64]}, "the_same_at_the_k_points_of_the_adatom's_runs,_which_can_miss_the_edges": {"r²SCAN+rVV10": [-5.93, -4.74], "HSE06+D3(BJ)": [-6.26, -4.64]}}, "free_atom": {"moment_muB": {"r²SCAN+rVV10": 4.0, "rev-vdW-DF2": 4.0, "PBEsol": 4.0, "HSE06+D3(BJ)": 4.0}}, "notes_on_the_results": {"doubts": ["The search met a structure in which the atom has gone beneath the surface, or displaced or reacted with its atoms, and which is 0.37 eV lower in r²SCAN+rVV10. So any barriers are those of a metastable adatom, and the barrier to that structure, which wasn't calculated, may be lower.", "In r²SCAN+rVV10 a path between sites that is lower than the hop leads down into a rearranged structure, on the corrected potential. It wasn't counted as a hop, so the atom may well sink or react before it hops, and no rates are given."]}, "run_times": ["r²SCAN+rVV10 relaxation of a clean slab (72 atoms): 63 s on 16 vCPUs (AMD EPYC).", "search for sites and paths on the learned potential PET-OMat-S v1.0.0 (73 atoms): 209 s on 8 vCPUs (AMD EPYC).", "r²SCAN+rVV10 single points that steer the search in the DFT code, 7 runs (73 atoms): 11 to 26 s each on one H100.", "search for sites and paths on the learned potential PET-OMat-S v1.0.0, corrected to the DFT points so far, 12 runs (73 atoms): 97 to 813 s each on 8 vCPUs (AMD EPYC, Intel Xeon).", "r²SCAN+rVV10 points that settle a minimum, and its search for lower states, in the DFT code, 7 runs (73 atoms): 28 to 75 s each on one H100.", "r²SCAN+rVV10 points that settle a saddle, and its search for lower states, in the DFT code (73 atoms): 76 s on one H100.", "search for sites between the caps, on the learned potential PET-OMat-S v1.0.0 (73 atoms): 32 s on 16 vCPUs (Intel Xeon).", "search for sites between the caps, on the learned potential PET-MAD-S v1.6.0 (73 atoms): 53 s on 16 vCPUs (AMD EPYC).", "r²SCAN+rVV10 single point of a clean slab, with the search for lower states, in the DFT code (72 atoms): 93 s on 16 vCPUs (AMD EPYC).", "r²SCAN+rVV10 states of a free atom in the DFT code (1 atoms): 74 s on 8 vCPUs (AMD EPYC).", "r²SCAN+rVV10 single point of a clean slab, for its band edges, in the DFT code (72 atoms): 9 s on one H200.", "r²SCAN+rVV10 single points for the adatom's vibrations in the DFT code, 2 runs (73 atoms): 21 to 25 s each on one H100.", "rev-vdW-DF2 relaxation of a clean slab, 2 runs (72 atoms): 29 to 135 s each on 16 vCPUs (AMD EPYC).", "rev-vdW-DF2 single point of a clean slab, with the search for lower states, in the DFT code (72 atoms): 70 s on 16 vCPUs (AMD EPYC).", "rev-vdW-DF2 states of a free atom in the DFT code (1 atoms): 270 s on 8 vCPUs (AMD EPYC).", "rev-vdW-DF2 points that settle a minimum, and its search for lower states, in the DFT code (73 atoms): 27 s on one H100.", "rev-vdW-DF2 points that settle a saddle, and its search for lower states, in the DFT code (73 atoms): 74 s on one H100.", "PBEsol relaxation of a clean slab, 2 runs (72 atoms): 15 to 85 s each on 16 vCPUs (AMD EPYC).", "PBEsol single point of a clean slab, with the search for lower states, in the DFT code (72 atoms): 77 s on 16 vCPUs (AMD EPYC).", "PBEsol states of a free atom in the DFT code (1 atoms): 42 s on 8 vCPUs (AMD EPYC).", "PBEsol points that settle a minimum, and its search for lower states, in the DFT code, 2 runs (73 atoms): 28 to 50 s each on one H100.", "PBEsol points that settle a saddle, and its search for lower states, in the DFT code, 3 runs (73 atoms): 78 to 108 s each on one H100.", "PBEsol single points that steer the search in the DFT code, 4 runs (73 atoms): 10 to 15 s each on one H100.", "HSE06+D3(BJ) single point of a clean slab, with the search for lower states, in the DFT code (72 atoms): 25 s on one H200.", "HSE06+D3(BJ) states of a free atom in the DFT code (1 atoms): 283 s on 8 vCPUs (Intel Xeon).", "HSE06+D3(BJ) single point of a clean slab, for its band edges, in the DFT code (72 atoms): 11 s on one H200.", "HSE06+D3(BJ) single points, with the search for lower states, in the DFT code (73 atoms): 67 s on one H100."]}